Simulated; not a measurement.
{"formula": "K4MnRu4(CO3)8·8H2O", "space_group": "P-1", "property": "relaxed structure and formation energy", "method": {"name": "r²SCAN+U+rVV10 (U = 1.7 eV on Mn)", "program": "dft", "known_error": "On molecular and organic crystals with hydrogen in our tests, none with a Hubbard U, it put 14 formation energies 0.1 eV per atom below their measured enthalpies, and made volumes 5% too small, on average. Its competing phases and elements may have used any of our builds. Put on one zero, their energies agreed within 0.13 meV per atom in nine of ten, but about one magnetic run in fifty ended in another state."}, "notes": ["The hull is built from a list of measured and predicted phases of these elements, in the same method. Most of those were relaxed by a learned potential and then loosely by DFT, which in a few left the potential's cell as it was.", "The energies of the metals with a U, and of O₂, F₂ and Cl₂, each have a shift that is fitted to measured formation enthalpies.", "The formation energy leaves out zero-point energy, which matters with so much hydrogen.", "A label such as K1 counts that element's sites, in the structure's order.", "Our list of phases has no other structure of this formula, so none was compared.", "The calculation leaves out spin–orbit coupling, which is strong on Ru, and can change or remove the moments, and with them the order and any gap.", "r²SCAN+U+rVV10 can choose the wrong magnetic order, or give one to a crystal that really has none."], "caution": "Some of these results are doubtful; see the notes after them.", "values": {"formation_energy_eV_per_atom": -1.406, "energy_above_hull_meV_per_atom": 3, "band_gap_eV": 0.86, "gap_is_direct": true, "least_direct_gap_eV": 0.86, "density_g_per_cm3": 2.93, "volume_Å3_per_atom": 10.82, "magnetic_order": "ferromagnetic", "kind_of_order_is_decided_in_this_method": false, "net_moment_μB_per_formula_unit": 11.0, "dimensions_of_bonding": 3, "is_polar": false, "nearest_neighbours_Å": {"H–O": 0.97, "C–O": 1.25, "Ru–O": 2.02, "Mn–O": 2.15, "K–O": 2.64}, "neighbours": {"K1": "9 O at 2.64 to 3.26 Å [1 more O at 3.78 Å]", "K2": "9 O at 2.74 to 3.39 Å [1 more O at 3.68 Å]", "Mn": "6 O (2 at 2.15, 2 at 2.17 and 2 at 2.23 Å) [MnO₆ octahedron, angles 83 to 97°]", "Ru1": "5 O (2 at 2.02, 2 at 2.03 and 1 at 2.30 Å) and 1 Ru at 2.25 Å [4 more O at 3.01 to 3.04 Å]", "Ru2": "5 O (3 at 2.02, 1 at 2.05 and 1 at 2.26 Å) and 1 Ru at 2.24 Å [4 more O at 2.99 to 3.05 Å]", "H1": "1 O at 1.00 Å, facing 1 O at 1.62 Å (O–H···O 166°)", "H2 and H4": "1 O at 0.97 Å, facing 1 O at 2.18 to 2.19 Å (O–H···O 128 to 157°)", "H3, H5, H6, H7 and H8": "1 O at 0.97 to 0.98 Å, facing 1 O at 1.79 to 1.91 Å (O–H···O 155 to 171°)", "C1, C2, C3 and C4": "3 O at 1.25 to 1.31 Å", "O1": "2 H at 0.97 and 0.98 Å (104° apart) and 2 K at 2.79 and 2.84 Å (K–O–K 110°)", "O2 and O8": "2 H at 0.97 to 1.00 Å (106° apart), 1 Mn at 2.17 to 2.23 Å and 1 K at 3.06 to 3.20 Å", "O3": "1 C at 1.25 Å and 2 K at 2.74 and 2.76 Å", "O4": "1 C at 1.25 Å, 1 Mn at 2.15 Å (C–O–Mn 126°) and 1 K at 2.64 Å", "O5": "1 C at 1.29 Å, 1 Ru at 2.03 Å (C–O–Ru 118°) and 2 K at 2.77 and 3.26 Å", "O6, O9, O10 and O15": "1 C at 1.30 to 1.31 Å, 1 Ru at 2.02 to 2.03 Å (C–O–Ru 119 to 121°) and 1 K at 2.72 to 2.89 Å", "O7": "2 H at 0.97 and 0.98 Å (105° apart) and 1 K at 2.75 Å", "O11 and O13": "1 C at 1.26 to 1.27 Å, 1 Ru at 2.26 to 2.30 Å (C–O–Ru 121 to 129°) and 1 K at 2.74 to 2.88 Å", "O12": "1 C at 1.30 Å and 1 Ru at 2.05 Å (C–O–Ru 119°)", "O14 and O16": "1 C at 1.29 to 1.31 Å, 1 Ru at 2.02 Å (C–O–Ru 119 to 120°) and 1 K at 3.08 to 3.39 Å"}, "shortest_distances_of_other_pairs_Å": {"K–C": 3.08, "K–Ru": 3.48}, "lowest_mixture_of_other_formulas": [{"formula": "KHCO3", "space_group": "P-1", "share_of_atoms": 0.369, "formation_energy_eV_per_atom": -1.69, "structure_is_from": "the Materials Project"}, {"formula": "H2O", "space_group": "R-3", "share_of_atoms": 0.277, "formation_energy_eV_per_atom": -1.085, "structure_is_from": "the Materials Project"}, {"formula": "CO2", "space_group": "Pa-3", "share_of_atoms": 0.139, "formation_energy_eV_per_atom": -1.419, "structure_is_from": "the Materials Project"}, {"formula": "RuO2", "space_group": "P4_2/mnm", "share_of_atoms": 0.115, "formation_energy_eV_per_atom": -1.271, "structure_is_from": "the Materials Project"}, {"formula": "MnCO3", "space_group": "R-3c", "share_of_atoms": 0.077, "formation_energy_eV_per_atom": -1.842, "structure_is_from": "the Materials Project"}, {"formula": "Ru", "share_of_atoms": 0.023}], "energy_above_that_mixture_meV_per_atom": 3}, "structure": {"cell": {"a": 8.611, "b": 8.868, "c": 9.786, "alpha": 91.09, "beta": 109.57, "gamma": 91.75}, "sites": [["K", "2i", 0.1495, 0.8532, 0.6716], ["K", "2i", 0.1963, 0.6043, 0.2697], ["Mn", "1a", 0, 0, 0], ["Ru", "2i", 0.4571, 0.0523, 0.586], ["Ru", "2i", 0.462, 0.4507, 0.0892], ["H", "2i", 0.0214, 0.3047, 0.0709], ["H", "2i", 0.107, 0.2039, 0.6584], ["H", "2i", 0.0882, 0.3499, 0.5738], ["H", "2i", 0.1402, 0.2815, 0.9809], ["H", "2i", 0.2709, 0.5234, 0.6267], ["H", "2i", 0.3154, 0.0523, 0.9925], ["H", "2i", 0.3048, 0.9373, 0.1079], ["H", "2i", 0.3176, 0.4052, 0.5303], ["C", "2i", 0.1891, 0.973, 0.3243], ["C", "2i", 0.1889, 0.5818, 0.8711], ["C", "2i", 0.4094, 0.2412, 0.8441], ["C", "2i", 0.4567, 0.261, 0.3634], ["O", "2i", 0.0252, 0.2747, 0.6088], ["O", "2i", 0.0394, 0.2421, 0.9922], ["O", "2i", 0.0445, 0.6211, 0.8078], ["O", "2i", 0.051, 0.992, 0.2306], ["O", "2i", 0.2187, 0.0156, 0.4583], ["O", "2i", 0.2289, 0.5163, 0.9954], ["O", "2i", 0.2316, 0.4747, 0.5308], ["O", "2i", 0.2561, 0.9609, 0.0055], ["O", "2i", 0.3049, 0.908, 0.2879], ["O", "2i", 0.3026, 0.6085, 0.8125], ["O", "2i", 0.355, 0.1231, 0.7656], ["O", "2i", 0.3909, 0.2525, 0.9708], ["O", "2i", 0.4071, 0.3747, 0.2882], ["O", "2i", 0.4418, 0.2546, 0.4916], ["O", "2i", 0.4769, 0.8496, 0.6831], ["O", "2i", 0.4821, 0.3496, 0.7995]], "relaxed_in": "r²SCAN+U+rVV10 (U = 1.7 eV on Mn)", "before_relaxation": {"source": "a measured one from the Crystallography Open Database", "space_group": "P-1", "cell": {"a": 8.826, "b": 9.023, "c": 9.843, "alpha": 90.45, "beta": 110.7, "gamma": 92.73}, "sites": [["K", "2i", 0.1594, 0.8596, 0.6867], ["K", "2i", 0.211, 0.5988, 0.2735], ["Mn", "1a", 0, 0, 0], ["Ru", "2i", 0.4619, 0.0525, 0.5869], ["Ru", "2i", 0.4655, 0.4466, 0.089], ["H", "2i", 0.0227, 0.2789, 0.0734], ["H", "2i", 0.041, 0.2113, 0.6616], ["H", "2i", 0.0889, 0.3301, 0.5999], ["H", "2i", 0.1295, 0.2634, 0.9998], ["H", "2i", 0.2341, 0.5194, 0.5928], ["H", "2i", 0.2798, 0.0489, 0.9657], ["H", "2i", 0.3136, 0.9655, 0.0898], ["H", "2i", 0.3299, 0.4327, 0.5672], ["C", "2i", 0.1914, 0.9728, 0.3263], ["C", "2i", 0.1918, 0.5735, 0.8709], ["C", "2i", 0.4251, 0.2443, 0.8474], ["C", "2i", 0.4631, 0.2564, 0.3625], ["O", "2i", 0.0082, 0.2784, 0.5994], ["O", "2i", 0.0345, 0.2409, 0.9987], ["O", "2i", 0.0504, 0.6116, 0.8106], ["O", "2i", 0.0547, 0.991, 0.2336], ["O", "2i", 0.2243, 0.0169, 0.4605], ["O", "2i", 0.2333, 0.5012, 0.9918], ["O", "2i", 0.2336, 0.4595, 0.5257], ["O", "2i", 0.2497, 0.9733, 0.0026], ["O", "2i", 0.301, 0.9098, 0.2891], ["O", "2i", 0.302, 0.6044, 0.8135], ["O", "2i", 0.3794, 0.1252, 0.7717], ["O", "2i", 0.4055, 0.2524, 0.972], ["O", "2i", 0.4147, 0.3678, 0.2868], ["O", "2i", 0.4503, 0.2512, 0.4903], ["O", "2i", 0.4761, 0.8529, 0.6839], ["O", "2i", 0.4882, 0.3554, 0.8011]]}}, "measured": ["Measured at an unlisted temperature: a = 8.826 Å, b = 9.023 Å, c = 9.843 Å, α = 90.45°, β = 110.70° and γ = 92.73° (Inorganica Chimica Acta 424, 162, 2015; COD 1518816). The relaxed volume is 3.9% smaller. In the measured cell, the relaxed fractional coordinates put every atom but H within 0.21 Å of its measured place, and every H within 0.61 Å. A measured place of H is often rough, above all where it was found with X-rays, which hardly see H and put it too near the atom that it is bonded to."], "notes_on_the_results": {"notes": ["DFT reaches this structure both by itself and after a learned potential has taken the relaxation's first steps. No distortion of lower symmetry was looked for, except any that an order of spins or orbitals brings, so the crystal may be unstable against one.", "The lowest orders that were compared lie within 1 meV per magnetic atom of each other, so in this method the crystal would order only below about 10 K, if at all, unless other pairs of spins couple more strongly.", "Through its 6 O, Mn shares corners with 2 C. Through its 5 O, each Ru shares corners with 5 C. Through its 3 O, C1 shares corners with 1 Mn and 2 Ru. Through its 3 O, C2 shares corners with 2 Ru. Through their 3 O, C3 and C4 each share corners with 3 Ru. That count leaves out K.", "The formation energy is relative to bcc K, Mn's fitted energy, hcp Ru, H₂ molecules, graphite and O₂'s fitted energy.", "The magnetic order is undecided, since the lowest states are too close to rank with confidence.", "Occupations of the d shells' natural orbitals, out of 1 for each spin, with U = 1.7 eV on Mn: Mn, majority 1.00 × 3, 0.99 × 2 and minority 0.09, 0.08, 0.02, 0.01 × 2.", "The band gap is direct, at the zone-boundary point k = (0.5, −0.5, 0). Both edges of the gap belong to the minority spin. Here k is in the reciprocal axes of the conventional cell.", "The crystal has moments on Ru, which has no U, and in our tests on such compounds the gap in r²SCAN+U+rVV10 was typically a third of HSE06's."]}, "run_times": {"relaxation_and_ground_state": ["The learned potential PET-OMat, first guess at the structure, which DFT may not use (65 atoms): 26 s on 4 vCPUs (AMD EPYC).", "r²SCAN+U+rVV10 single point, 26 runs (spin-polarised): from 20 s (65 atoms, 36 k-points, light settings) to 2.7 min (130 atoms, 18 k-points, light settings) on 16 vCPUs (AMD EPYC), summing to 25 min.", "r²SCAN+U+rVV10 relaxation, 2 runs (65 atoms, spin-polarised): 54 s (18 k-points, 9 steps) and 2.1 min (36 k-points, 11 steps) on 16 vCPUs (AMD EPYC).", "r²SCAN+U+rVV10 single point, 4 runs (130 atoms, 18 k-points, spin-polarised, light settings): 4.8 to 21 min each on 16 vCPUs (AMD EPYC), summing to 50 min.", "r²SCAN+U+rVV10 single point with band energies, 2 runs (65 atoms, 72 k-points, spin-polarised): 97 s (bands at 48 k-points) and 2.9 min (bands at 116 k-points) on 16 vCPUs (AMD EPYC).", "Together these used 22 vCPU-hours."]}}